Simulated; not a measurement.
{"formula": "Y3GaS2", "space_group": "Immm", "property": "plasma frequency and Fermi velocity", "method": {"name": "r²SCAN", "program": "The DFT code and BoltzTraP2 26.3.1", "known_error": "In our tests on 28 metals, its plasma frequencies missed the measured ones by 13% in the median and were mostly too high, most of all in the magnets Fe and FeSn, at 1.7 and 2.6 times the measured."}, "notes": ["BoltzTraP2 interpolated the bands from 249 irreducible k-points. The sums over the Fermi surface are at 300 K, without spin–orbit coupling. The plasma frequency is Drude's, unscreened. All electrons are taken to have one mean free path λ, which isn't calculated. Correlations that make electrons heavier are left out."], "values": {"plasma_frequency_eV": 2.94, "rms_fermi_velocity_1e5_m_per_s": 6.5, "resistivity_times_mean_free_path_1e-16_ohm_m2": 37.1, "lowest_plasma_frequency_eV": 2.58, "highest_plasma_frequency_eV": 3.13, "resistivity_times_mean_free_path_along_best_axis_1e-16_ohm_m2": 32.2, "resistivity_times_mean_free_path_along_worst_axis_1e-16_ohm_m2": 48.5}, "structure": {"cell": {"a": 3.897, "b": 5.682, "c": 12.305}, "sites": [["Y", "2a", 0, 0, 0], ["Y", "4i", 0, 0, 0.3286], ["Ga", "2d", 0.5, 0, 0.5], ["S", "4j", 0.5, 0, 0.1672]], "relaxed_in": "r²SCAN", "starting_structure": "a calculated one from the Alexandria database"}, "ground_state": {"method": "r²SCAN", "program": "dft", "energy_above_hull_meV_per_atom": 14, "magnetic_order": "none"}, "notes_on_the_results": {"notes": ["The plasma frequency is 3.13 eV along b, 3.10 along a and 2.58 along c, with a root mean square of 2.94. On their own k-mesh, these sums have 0.18 states per eV and atom at the Fermi level.", "The resistivity times λ is 32.2 × 10⁻¹⁶ Ω m² along b, 34.3 along a and 48.5 along c, with a harmonic mean of 37.1."]}, "run_times": {"this_property": ["r²SCAN single point with band energies (6 atoms, 320 k-points, bands at 98 k-points): 31 s on 4 vCPUs (AMD EPYC).", "r²SCAN single point with band energies, 2 runs (6 atoms, 320 k-points): 9 s (bands at 249 k-points) and 14 s (bands at 320 k-points) on 16 vCPUs (AMD EPYC).", "BoltzTraP2, band interpolation and Boltzmann transport, 2 runs (6 atoms, 4 bands): 4 s (98 irreducible k-points) and 4 s (249 irreducible k-points) on 4 vCPUs (Intel Xeon).", "Together these used 8.7 vCPU-minutes."]}}